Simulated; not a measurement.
{"formula": "Nb3Sb2Te5", "space_group": "I-43m", "property": "point defect", "of": {"defect": "Nb vacancy"}, "method": {"name": "HSE06 supercell at one k-point, with the atoms held where r²SCAN left them after a search in PBEsol, and corrected for its size", "program": "VASP 6.6.1, with our DFT code for the band gap and the permittivities, and pydefect 0.10.1 for the correction", "known_error": "This sort of defect wasn't checked systematically, but donors' levels deeper than 0.1 eV were 0.3 eV from measured ones on average, and anion vacancies' 0.5 eV."}, "caution": "Some of these results are doubtful; see the notes after them.", "structure": {"cell": {"a": 9.892}, "sites": [["Nb", "12e", 0.3429, 0, 0], ["Sb", "8c", 0.1659, 0.1659, 0.1659], ["Te", "8c", 0.3368, 0.3368, 0.3368], ["Te", "12d", 0.25, 0.5, 0]], "relaxed_in": "r²SCAN", "starting_structure": "a calculated one from the Materials Project"}, "values": {"host_band_gap_eV": 1.25, "stable_charges": [1, 0, -1, -2], "further_charges_may_be_stable": true, "transition_levels": [{"charges": "+1/0", "above_valence_band_eV": null, "below_conduction_band_eV": null}, {"charges": "0/-1", "above_valence_band_eV": null, "below_conduction_band_eV": null}, {"charges": "-1/-2", "above_valence_band_eV": 0.79, "below_conduction_band_eV": 0.46}]}, "ground_state": {"method": "r²SCAN", "program": "our DFT code", "energy_above_hull_meV_per_atom": 6, "magnetic_order": "none"}, "notes_on_the_results": {"notes": ["Charges from +3 to −3 were calculated, in a supercell of 60 atoms whose images lie 9.9 Å apart. There, at one mean-value k-point, away from Γ, VASP relaxed 19 defect structures with PBEsol, and then, with r²SCAN, the best at each charge that the defect held. A relaxation stops, often at its first step in the second functional, once it is predicted to gain under 4 meV more in the first or 8 meV in the second, and that gain is counted. One that runs out of steps may have up to 50 meV left. The size correction (after Kumagai and Oba) uses a static permittivity of 24.", "VASP then ran HSE06 on six of the defect's structures and on the perfect cell, with the atoms held. Those are the states that were stable in r²SCAN or might become so, and the hybrid hasn't tested any other charge. The valence-band top is the perfect cell's highest level, moved by r²SCAN's step from its k-point to the true top, and the gap of 1.2 eV is HSE06's by our DFT code. These values leave out spin–orbit coupling, which narrows the ground state's gap by 0.08 eV.", "A carrier is widely spread in the hybrid. In so small a cell its exchange with itself and the size correction then make its level too deep, so that isn't settled. In our tests such acceptors came out 0.15 to 0.35 eV deeper than measured.", "A charge of +2 or +3 isn't counted, since its last carriers are probably the band's own, which only so small a cell holds near the defect.", "As the Fermi level rises through the gap, the defect's charge seems to go from +3 to +2, then +1, then 0, then −1, then −2. (+3/+2) isn't settled, and came out 0.08 eV above the valence-band top and 1.17 eV below the conduction-band bottom. (+2/+1) isn't settled, and came out 0.26 eV above the valence-band top and 0.99 eV below the conduction-band bottom. (+1/0) isn't settled, and came out 0.49 eV above the valence-band top and 0.76 eV below the conduction-band bottom. (0/−1) isn't settled, and came out 0.69 eV above the valence-band top and 0.56 eV below the conduction-band bottom. (−1/−2) lies 0.79 eV above the valence-band top and 0.46 eV below the conduction-band bottom.", "Counting from the valence-band top, the study from r²SCAN's energies, in the same gap, has (+1/0) at 0.31 eV; (0/−1) at 0.50 eV; (−1/−2) at 0.86 eV. Not all of that study's levels are settled.", "At a charge of +1, its 6 nearest Te (at first 2.89 to 2.92 Å away) move about 0.05 Å inwards, its 2 nearest Sb (at first 2.91 Å away) move about 0.2 Å outwards, and its nearest Nb (at first 3.11 Å away) moves about 0.1 Å inwards. At a charge of 0, with one unpaired electron, its 6 nearest Te (at first 2.89 to 2.92 Å away) move by under 0.05 Å on average, its 2 nearest Sb (at first 2.91 Å away) move about 0.15 Å outwards, and its nearest Nb (at first 3.11 Å away) moves about 0.1 Å inwards. At a charge of +2, with one unpaired electron and 35% of the atoms' spin on four Te, its 6 nearest Te (at first 2.89 to 2.92 Å away) move by under 0.05 Å on average, its 2 nearest Sb (at first 2.91 Å away) move about 0.25 Å outwards, and its nearest Nb (at first 3.11 Å away) moves about 0.15 Å inwards. At a charge of −1, its 6 nearest Te (at first 2.89 to 2.92 Å away) move by under 0.05 Å on average, its 2 nearest Sb (at first 2.91 Å away) move about 0.1 Å outwards, and its nearest Nb (at first 3.11 Å away) moves about 0.1 Å inwards. At a charge of +3, its 6 nearest Te (at first 2.89 to 2.92 Å away) move by under 0.05 Å on average, its 2 nearest Sb (at first 2.91 Å away) move about 0.25 Å outwards, and its nearest Nb (at first 3.11 Å away) moves about 0.15 Å inwards.", "At a charge of +3 and +2 a carrier has a wide orbital, which in so small a cell gains up to 0.09 eV too much by exchange with itself, so it may be bound that much less.", "That near the valence-band top, and at so high a charge, (+3/+2) and (+2/+1) may not lie in the gap at all, given the error of the correction for the cell's size.", "The study in r²SCAN has these doubts, which the hybrid hasn't tested. Two or more of the vacancy's holes can bond the anions around it in many ways, and the search began from few of those. In our tests on cations' vacancies a wider one lowered some states by over 1 eV, and changed the stable charges of 25 of 38, mostly by adding a positive one low in the gap. So at the charges that hold that many holes the energy may be too high, and a stable charge or a level may be missing or wrong.", "The remaining notes are on the crystal's structure and ground state.", "Without spin–orbit coupling, a narrow gap in r²SCAN of a compound of Sb, Te, Hg or Tl can be too wide as well as too narrow."]}, "run_times": {"this_property": ["Our DFT code, HSE06 single point with band energies (20 atoms, 32 k-points, bands at 4 k-points): 3.6 min on 16 vCPUs (AMD EPYC).", "Our DFT code, r²SCAN single point with band energies (20 atoms, 4×4×4 k-mesh, bands at 4 k-points): 28 s on 4 vCPUs (AMD EPYC).", "Our DFT code, r²SCAN DFPT Γ-point phonons, permittivity and Born charges with their ground state (20 atoms, 4×4×4 k-mesh, further k-points of its own for the field's response): 3.5 min on 16 vCPUs (AMD EPYC).", "pydefect, finite-size charge corrections, 27 runs: 2 to 4 s each on 4 vCPUs, summing to 67 s.", "Its runs, timed or not, include those on the perfect crystal, and the semilocal search for the defect's structures."]}}